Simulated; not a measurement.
{"formula": "Ti13S24", "space_group": "P-1", "property": "surface energy and work function", "of": {"face": "(1 1 3)", "terminations": ["TiS2 (out of Ti7S12), with Ti3S5 (out of Ti6S12) at 1.71 Å, Ti6S10 (out of Ti7S12) at 3.42 Å and Ti6S12 at 5.13 Å beneath it as cut", "TiS2 (out of Ti7S12), with Ti3S7 (out of Ti6S12) at 1.71 Å, Ti6S10 (out of Ti7S12) at 3.42 Å and Ti6S12 at 5.13 Å beneath it as cut"]}, "method": {"name": "r²SCAN on a slab", "program": "dft", "known_error": "In our r²SCAN tests, work functions were 0.2 eV too low on average and up to 0.7 (37 faces of 16 crystals), and five elements' mean surface energies within 21% of measurement; compounds' are untested."}, "notes": ["The surface stress is rough: in our test on one face of a metal, it went from 0.8 to 1.9 N/m with the mesh and the thickness.", "The cut isn't flat, but goes round some atoms.", "The cut breaks 12.0 Ti–S (2.41 to 2.53 Å) bonds per nm², for the two new faces together.", "The slab's two sides differ, so its energy and stress are their means, and any pair of numbers is in the order of the terminations.", "The slab is bare and stoichiometric. A learned potential (PET-OMat) chose its cut and starting positions, from which r²SCAN relaxed it, with its middle held. A reconstruction may have been missed, and no other thickness was tried."], "values": {"mean_surface_energy_J_per_m2": 0.75, "work_function_eV": [4.89, 5.42], "mean_tensile_surface_stress_averaged_over_directions_N_per_m": 0.2, "outer_atoms_move_out_from_slab_middle_A": [{"S": 0.25, "Ti": -0.38}, {"Ti": -0.38, "S": 0.23}]}, "structure": {"cell": {"a": 9.003, "b": 9.011, "c": 10.272, "alpha": 67.66, "beta": 67.59, "gamma": 82.44}, "sites": [["Ti", "1a", 0, 0, 0], ["Ti", "1c", 0, 0.5, 0], ["Ti", "1d", 0.5, 0, 0], ["Ti", "2i", 0.0046, 0.5016, 0.6599], ["Ti", "2i", 0.2456, 0.2594, 0.1679], ["Ti", "2i", 0.2492, 0.2555, 0.4963], ["Ti", "2i", 0.253, 0.2503, 0.8319], ["Ti", "2i", 0.4898, 0.0057, 0.333], ["S", "2i", 0.0383, 0.701, 0.7533], ["S", "2i", 0.039, 0.7043, 0.4187], ["S", "2i", 0.0421, 0.7084, 0.0834], ["S", "2i", 0.2079, 0.0415, 0.0841], ["S", "2i", 0.2083, 0.0414, 0.7502], ["S", "2i", 0.21, 0.0488, 0.4133], ["S", "2i", 0.2861, 0.4566, 0.2533], ["S", "2i", 0.287, 0.4542, 0.9191], ["S", "2i", 0.2888, 0.454, 0.5858], ["S", "2i", 0.4632, 0.7971, 0.2468], ["S", "2i", 0.4668, 0.7967, 0.9134], ["S", "2i", 0.4675, 0.7983, 0.5767]], "relaxed_in": "r²SCAN", "starting_structure": "a calculated one from the Materials Project", "slab": {"atoms": 148, "thickness_A": 13.7, "surface_cell": {"a": 11.87, "b": 18.5, "gamma": 71.4}}}, "ground_state": {"method": "r²SCAN", "program": "dft", "energy_above_hull_meV_per_atom": 0, "magnetic_order": "none"}, "notes_on_the_results": {"notes": ["Another cut of this face gives 0.72 J/m², as the mean of its two sides."]}, "run_times": {"this_property": ["The learned potential PET-OMat, first guess at the structure, which DFT may not use (37 atoms): 9 s on 4 vCPUs (Intel Xeon).", "The learned potential PET-OMat, screening and relaxations of candidate slabs, 5 runs: from 9 s (at most 112 atoms) to 4.4 min (at most 112 atoms, 12 faces) on 16 vCPUs (AMD EPYC), summing to 10 min.", "r²SCAN relaxation in a fixed cell (74 atoms, 16 k-points, cell with vacuum, 5 steps): 7 s on one H100 GPU.", "r²SCAN single point, 2 runs: 2.0 min (37 atoms, 360 k-points) and 3.8 min (74 atoms, 30 k-points, cell with vacuum) on 16 vCPUs.", "r²SCAN relaxation in a fixed cell, 2 runs (148 atoms, 8 k-points, cell with vacuum): 7.7 min (7 steps) and 11 min (8 steps) on 16 vCPUs (AMD EPYC).", "r²SCAN relaxation in a fixed cell (74 atoms, 16 k-points, cell with vacuum, 6 steps): 6 s on one H100 GPU.", "r²SCAN single point, 4 runs: from 2.5 min (37 atoms, 285 k-points) to 7.0 min (148 atoms, 15 k-points, cell with vacuum) on 16 vCPUs, summing to 19 min.", "r²SCAN single point (74 atoms, 36 k-points, cell with vacuum): 6 s on one H100 GPU.", "Together these used 14 vCPU-hours and 19 s of an H100.", "These runs were for 4 cuts of its faces together."]}}